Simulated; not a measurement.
{"formula": "CsGeB3O7", "space_group": "Pna2_1", "property": "relaxed structure and ground state", "method": {"name": "rev-vdW-DF2", "program": "VASP 6.6.1", "in_general": "The crystal is relaxed with density functional theory in VASP, a plane-wave PAW code, using rev-vdW-DF2, a nonlocal van der Waals functional, with spin. DFT starts from a learned potential's guess (PET-MAD or PET-OMat) where that lies near the starting structure, and from the starting structure too where the guess goes far. A few collinear magnetic orders are tried wherever a moment survives, and the relaxation keeps the starting symmetry unless such an order lowers it. All this is at 0 K, for perfectly ordered crystals, without zero-point energy, spin–orbit coupling or a Hubbard U. VASP gives the energies, forces and stresses, and our own optimiser moves the atoms and the cell, with the stress corrected for the finite cutoff."}, "values": {"volume_Å3_per_atom": 13.69, "density_g_per_cm3": 3.54, "formation_energy_eV_per_atom": -2.338, "band_gap_eV": 4.63, "least_direct_gap_eV": 4.63, "magnetic_order": "none"}, "structure": {"cell": {"a": 9.584, "b": 9.739, "c": 7.037}, "sites": [["Cs", "4a", 0.003, 0.1713, 0], ["Ge", "4a", 0.2295, 0.3911, 0.4876], ["B", "4a", 0.037, 0.7209, 0.952], ["B", "4a", 0.1495, 0.5674, 0.1931], ["B", "4a", 0.1734, 0.5103, 0.8624], ["O", "4a", 0.0689, 0.6768, 0.1475], ["O", "4a", 0.0908, 0.6171, 0.8122], ["O", "4a", 0.0997, 0.8565, 0.9134], ["O", "4a", 0.1142, 0.259, 0.4269], ["O", "4a", 0.1836, 0.5516, 0.3828], ["O", "4a", 0.2, 0.4783, 0.0546], ["O", "4a", 0.2382, 0.4217, 0.7374]], "relaxed_in": "rev-vdW-DF2", "starting_structure": "a measured one from the Crystallography Open Database", "before_relaxation": {"space_group": "Pna2_1", "cell": {"a": 9.542, "b": 9.823, "c": 7.009}, "sites": [["Cs", "4a", 0.0035, 0.173, 0], ["Ge", "4a", 0.2301, 0.3904, 0.4883], ["B", "4a", 0.0394, 0.7178, 0.9548], ["B", "4a", 0.1524, 0.5646, 0.1914], ["B", "4a", 0.1749, 0.5109, 0.8611], ["O", "4a", 0.0742, 0.6744, 0.1482], ["O", "4a", 0.0919, 0.6163, 0.8131], ["O", "4a", 0.1014, 0.8522, 0.9145], ["O", "4a", 0.1125, 0.2635, 0.432], ["O", "4a", 0.1875, 0.5469, 0.3796], ["O", "4a", 0.2008, 0.4781, 0.0514], ["O", "4a", 0.2386, 0.4247, 0.7342]]}}, "measured": ["Measured at an unlisted temperature: a = 9.542 Å, b = 9.823 Å and c = 7.009 Å (Kong et al., Inorganic Chemistry, 2008; COD 4306484). The relaxed volume is the same. In the measured cell, the relaxed fractional coordinates put every atom within 0.07 Å of its measured place."], "notes_on_the_results": {"notes": ["Relaxed CsGeB₃O₇: space group Pna2_1, 48 atoms in the primitive cell, 13.69 Å³ per atom, 3.54 g/cm³", "Neighbours: Cs has 12 O at 2.97 to 3.85 Å and 1 Ge at 3.75 Å [3 more O at 4.25 to 4.37 Å]. Ge has 4 O (2 at 1.75, 1 at 1.78 and 1 at 1.79 Å) [GeO₄ tetrahedron, angles 106 to 113°]. B1 has 4 O (2 at 1.47, 1 at 1.48 and 1 at 1.50 Å). B2 and B3 have 3 O at 1.35 to 1.41 Å. O1 and O2 have 2 B at 1.35 to 1.50 Å (123 to 125° apart) and 1 Cs at 2.97 to 3.14 Å. O3 and O5 have 1 B at 1.38 to 1.48 Å, 1 Ge at 1.75 to 1.78 Å (B–O–Ge 120 to 124°) and 2 Cs at 3.08 to 3.34 Å. O4 has 1 B at 1.47 Å, 1 Ge at 1.75 Å (B–O–Ge 120°) and 1 Cs at 3.30 Å. O6 has 2 B at 1.39 and 1.41 Å (118° apart) and 2 Cs at 3.27 and 3.56 Å. O7 has 1 B at 1.38 Å, 1 Ge at 1.79 Å (B–O–Ge 135°) and 3 Cs (1 at 3.27, 1 at 3.80 and 1 at 3.85 Å). The shortest Cs–B distance is 3.37 Å.", "Formation energy: −2.338 eV per atom, from bcc Cs (space group Im-3m), Ge (space group Fd-3m), α-rhombohedral B (space group R-3m) and O₂ molecules.", "Magnetism: no moments survive from a start with parallel spins.", "Band gap (rev-vdW-DF2): 4.63 eV, direct, at Γ."]}, "run_times": {"this_calculation": ["The learned potential PET-MAD, first guess at the structure, which DFT may not use (48 atoms): 22 s on 4 vCPUs (AMD EPYC).", "VASP, rev-vdW-DF2 single point, 2 runs (48 atoms): 5.0 min (12 k-points, spin-polarised, light settings) and 9.2 min (54 k-points) on 32 vCPUs (AMD EPYC).", "The learned potential PET-OMat, finite-difference Hessian to precondition DFT's relaxation (48 atoms): 13 s on 4 vCPUs (AMD EPYC).", "VASP, rev-vdW-DF2 relaxation (48 atoms, 12 k-points, 3 steps): 9.1 min on 32 vCPUs (AMD EPYC).", "VASP, rev-vdW-DF2 single point with band energies (48 atoms, 16 k-points, bands at 51 k-points): 19 min on 32 vCPUs (AMD EPYC).", "Together these used 23 vCPU-hours."]}}